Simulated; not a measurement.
{"formula": "Cu2FeGeSe4", "space_group": "I-42m", "property": "magnetic ordering temperature, exchange couplings and magnons", "method": {"name": "r²SCAN fit to collinear orders' energies, with a classical Monte Carlo", "program": "The DFT code and UppASD 6.0.2", "known_error": "On insulators in our tests, it came within a quarter of the measured ordering temperature for 8 of 17, and was mostly too high."}, "notes": ["These values belong to the calculated collinear order, which may well not be the real one, and another order would have others.", "The couplings are from the energies of collinear orders, with the relaxed crystal held. 12 runs were made, in cells of up to 32 atoms. The k-meshes have 30 to 75 points.", "The model leaves out anisotropy, which can hold a collinear order against a small gain.", "The Curie–Weiss temperature is much rougher than an ordering temperature, and can have the wrong sign where couplings compete.", "A coupling's neighbours are the number of such pairs that an atom of its first site has, on average.", "With the same couplings, quantum spins S would have mean-field and Curie–Weiss temperatures (S + 1)/S times as large as these classical ones.", "For Cr, Mn, Fe and Ni, r²SCAN's couplings are about 1.2 to 2.2 times too strong (judging by Alaei et al., arXiv:2504.15764). Classical spins order too low, which partly hides that in the temperature.", "The remaining notes are on the crystal's structure and ground state.", "r²SCAN can choose the wrong magnetic order, or give one to a crystal that really has none."], "caution": "Some of these results are doubtful; see the notes after them.", "structure": {"cell": {"a": 5.61, "c": 11.011}, "sites": [["Cu", "4d", 0, 0.5, 0.25], ["Fe", "2a", 0, 0, 0], ["Ge", "2b", 0, 0, 0.5], ["Se", "8i", 0.2519, 0.2519, 0.1279]], "relaxed_in": "r²SCAN", "starting_structure": "a calculated one from the Materials Project"}, "values": {"neel_temperature_K": null, "mean_field_temperature_K": null, "curie_weiss_temperature_K": -118, "model_keeps_the_order": false, "magnon_bandwidth_meV": null, "mean_spins_with_what_they_induce_μB": {"Fe": 4.0}, "chief_couplings": [{"pair": "Fe–Fe", "distance_Å": 5.61, "neighbours": 4, "spins": "half opposed", "J_meV": -3.11}, {"pair": "Fe–Fe", "distance_Å": 6.79, "neighbours": 8, "spins": "half opposed", "J_meV": -1.14}, {"pair": "Fe–Fe", "distance_Å": 7.93, "neighbours": 4, "spins": "opposed", "J_meV": -2.25}]}, "measured": ["The measured magnetic order is antiferromagnetic, down to 2 K, by magnetic susceptibility, on a polycrystal (Quintero et al., Physica Status Solidi B, 1998).", "The measured Néel temperature is 20 K, by magnetic susceptibility, on a polycrystal (Quintero et al., Physica Status Solidi B, 1998).", "A real order can be non-collinear, or repeat over a longer distance than any of the few arrangements that are calculated."], "ground_state": {"method": "r²SCAN", "program": "dft", "energy_above_hull_meV_per_atom": 13, "magnetic_order": "antiferromagnetic"}, "notes_on_the_results": {"notes": ["They are fitted to E = −Σ J e·e over pairs of unit vectors, so a positive J favours parallel spins. There are 3 couplings, out to 7.9 Å, which take in those of longer bonds. The fit misses the energies by 0.24 meV per spin, where those energies span 20 meV per spin. So large a misfit could hide weak couplings that matter, so the results are rough.", "All of one atom's couplings add up to: Fe +9.00 meV. In such a sum each counts as positive where it favours this order. In the model, parallel spins lie 20 meV per spin above this order, with the structure held.", "Cooled in UppASD, the model ends in a spiral or canted state, 0.32 meV per spin below this order. That gain is 6.7% of the cooled state's energy. In that state the Fe–Fe pairs at 6.79 Å that are parallel in this order have a mean cosine of −0.14, and the Fe–Fe pairs at 6.79 Å that are opposed in this order have a mean cosine of −0.09. The gain is under twice what the fit misses its own energies by, so it doesn't show which state is really lower.", "In a classical Monte Carlo (UppASD) the cooled state orders at 16 K, against 37 K in mean field. Since that state isn't the collinear order that was calculated, neither of its temperatures is given as a value.", "The remaining notes are on the crystal's structure and ground state.", "Without a U, the gap in r²SCAN of a compound with moments on an open d shell can be several times too narrow."]}, "run_times": {"this_property": ["r²SCAN single point, 8 runs (spin-polarised): from 18 s (16 atoms, 64 k-points) to 4.0 min (32 atoms, 32 k-points) on 16 vCPUs, summing to 12 min.", "r²SCAN single point, 4 runs (16 atoms, spin-polarised): from 37 s to 72 s (both of those: 60 k-points) on 4 vCPUs (AMD EPYC), summing to 3.5 min.", "UppASD, classical Heisenberg Monte Carlo temperature scan with the model's ground state (2 spins and 16 couplings per cell, supercells of some thousands of spins): 38 s on 16 vCPUs (AMD EPYC).", "Together these used 3.7 vCPU-hours."]}}